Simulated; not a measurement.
{"formula": "Sr3YCoO6", "space_group": "R-3c", "property": "relaxed structure and formation energy", "method": {"name": "r²SCAN+U (U = 2.3 eV on Co)", "program": "dft", "known_error": "On oxides and halides with a U in our tests, it missed measured formation enthalpies by 0.03 eV per atom and volumes by 1% on average. Its competing phases and elements may have used any of our builds. Put on one zero, their energies agreed within 0.13 meV per atom in nine of ten, but about one magnetic run in fifty ended in another state."}, "notes": ["A learned potential took the relaxation's first steps, and DFT finished it. No distortion of lower symmetry was looked for, except any that an order of spins or orbitals brings, so the crystal may be unstable against one.", "The hull is built from a list of measured and predicted phases of these elements, in the same method. Most of those were relaxed by a learned potential and then loosely by DFT, which in a few left the potential's cell as it was.", "The energies of the metals with a U, and of O₂, F₂ and Cl₂, each have a shift that is fitted to measured formation enthalpies.", "The formation energy is relative to fcc Sr (ferromagnetic in r²SCAN, unlike the real metal; the moments lower that metal by about 8 meV per Sr atom), hcp Y (ferromagnetic in r²SCAN, unlike the real metal; the moments lower that metal by about 40 meV per Y atom), Co's fitted energy and O₂'s fitted energy.", "Our list of phases has no other structure of this formula, so none was compared.", "In a compound of low-spin Fe, Co or Ni without moments, the gap in r²SCAN+U can be too wide as well as too narrow."], "structure": {"cell": {"a": 9.689, "c": 11.137}, "sites": [["Sr", "18e", 0.3689, 0, 0.25], ["Y", "6a", 0, 0, 0.25], ["Co", "6b", 0, 0, 0], ["O", "36f", 0.0214, 0.1736, 0.393]], "relaxed_in": "r²SCAN+U (U = 2.3 eV on Co)", "before_relaxation": {"source": "a guess, made by putting other elements into another crystal's structure, and relaxing or resizing it with learned potentials", "space_group": "R-3c", "cell": {"a": 9.707, "c": 11.107}, "sites": [["Sr", "18e", 0.3694, 0, 0.25], ["Y", "6a", 0, 0, 0.25], ["Co", "6b", 0, 0, 0], ["O", "36f", 0.0216, 0.1734, 0.393]]}}, "values": {"formation_energy_eV_per_atom": -2.894, "energy_above_hull_meV_per_atom": 0, "band_gap_eV": 2.98, "gap_is_direct": false, "least_direct_gap_eV": 3.02, "density_g_per_cm3": 5.58, "volume_Å3_per_atom": 13.72, "magnetic_order": "none", "dimensions_of_bonding": 3, "is_polar": false, "nearest_neighbours_Å": {"Co–O": 1.99, "Y–O": 2.25, "Sr–O": 2.56}, "neighbours": {"Sr": "8 O at 2.56 to 2.70 Å", "Y": "6 O at 2.25 Å [distorted YO₆ trigonal prism]", "Co": "6 O at 1.99 Å [CoO₆ octahedron]", "O": "1 Co at 1.99 Å, 1 Y at 2.25 Å and 4 Sr at 2.56 to 2.70 Å"}, "shortest_distances_of_other_pairs_Å": {"Y–Co": 2.78, "Sr–Co": 3.21, "Sr–Y": 3.57, "Sr–Sr": 3.59}, "lowest_mixture_of_other_formulas": [{"formula": "Sr3Co2O6", "space_group": "R-3c", "share_of_atoms": 0.5, "formation_energy_eV_per_atom": -2.286, "structure_is_from": "the Materials Project"}, {"formula": "SrY2O4", "space_group": "Pnma", "share_of_atoms": 0.318, "formation_energy_eV_per_atom": -3.711, "structure_is_from": "the Materials Project"}, {"formula": "SrO", "space_group": "Fm-3m", "share_of_atoms": 0.182, "formation_energy_eV_per_atom": -3.05, "structure_is_from": "the Materials Project"}], "energy_above_that_mixture_meV_per_atom": -16}, "notes_on_the_results": {"notes": ["Through its 8 O, Sr shares faces with 4 Sr and 2 Co, edges with 4 Sr and 3 Y, and corners with 4 Sr, 2 Y and 2 Co. Through its 6 O, Y shares faces with 2 Co, edges with 9 Sr, and corners with 6 Sr. Through its 6 O, Co shares faces with 6 Sr and 2 Y, and corners with 6 Sr.", "The relaxed crystal is itself among the listed phases, one built by analogy with a form of Sr₃YRhO₆.", "This is the lowest state found from six collinear starts. With the two compared states relaxed and with the full k-points, this state lies 442 meV per Co below parallel spins. Of the final runs with clear moments, the lowest is antiferromagnetic, with moments of up to 3.0 μB, and lies 437 meV per Co above the ground state.", "Occupations of the d shells' natural orbitals, out of 1 for each spin, with U = 2.3 eV on Co: Co, 1.00 × 2, 0.98, 0.34 × 2 in both spins.", "A run that starts from free atoms' orbitals, with high parallel spins, ends instead in another insulating state with moments of 3.0 μB. That lies 64 meV per atom above the lowest state that a search of the orbitals finds, with both on a starting guess that a learned potential had relaxed and DFT hadn't.", "The band gap is indirect, from Γ to a point near k = (0.38, 0, 0.67). The least direct gap lies at Γ. Here k is in the reciprocal axes of the conventional cell."]}, "run_times": {"relaxation_and_ground_state": ["The learned potential PET-OMat, first guess at the structure, which DFT may not use (22 atoms): 10 s on 4 vCPUs (AMD EPYC).", "r²SCAN+U single point, 7 runs (22 atoms): from 9 s (3×3×3 k-mesh, light settings) to 29 s (4×4×4 k-mesh, spin-polarised, light settings) on 4 vCPUs (AMD EPYC), summing to 2.3 min.", "r²SCAN+U single point, 6 runs (spin-polarised): from 9 s (22 atoms, 54 k-points, light settings) to 67 s (44 atoms, 72 k-points) on 16 vCPUs (AMD EPYC), summing to 3.3 min.", "r²SCAN+U search for the lowest filling of the orbitals, 2 runs (22 atoms, 3×3×3 k-mesh, spin-polarised, light settings): 5.0 to 6.3 min each on 4 vCPUs (AMD EPYC).", "r²SCAN+U relaxation (22 atoms, 32 k-points, 5 steps): 19 s on 4 vCPUs (AMD EPYC).", "r²SCAN+U relaxation, 2 runs (spin-polarised, 6 steps): 17 s (22 atoms, 32 k-points) and 50 s (44 atoms, 16 k-points) on 16 vCPUs (AMD EPYC).", "r²SCAN+U single point with band energies, 2 runs (22 atoms, 128 k-points): 10 s (bands at 15 k-points) and 16 s (bands at 43 k-points) on 16 vCPUs (AMD EPYC).", "Together these used 2.2 vCPU-hours."]}}